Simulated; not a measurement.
{"material": "monolayer MoSSe (S side down) on Au(100)", "family": "contacts to monolayer semiconductors", "design": {"channel": "S-down-MoSSe", "contact": "Au", "face": "(100)"}, "system": "monolayer MoSSe (S side down) on Au(100)", "channel": "MoSSe (S side down)", "contact": "Au", "contact_structure": "fcc", "contact_face": "(100)", "method": "One unstrained sheet on a slab of the contact, relaxed in r²SCAN+rVV10 by our DFT code, with 0.1 eV of Gaussian smearing, from a structure that the learned potential PET-MAD had chosen and relaxed. The free sheet's HSE06 band edges, with spin–orbit shifts from r²SCAN in VASP, are placed by the electrostatic potential at the sheet's innermost atoms. The values are the cells' weighted mean.", "check_against_measurements": {"summary": "Against published spectra of 18 monolayers on clean conductors (such as those of Bruix et al.), hole barriers were 0.20 eV off (root mean square, and 0.64 at worst), and the change from one channel to another 0.13 eV off, while three monolayer transistors' electron barriers (Xing et al. and Liu et al.) were 0.16 to 0.63 eV under the calculated ones. The change from one contact to another is much less sure: in those spectra it was 0.23 eV off, no better than predicting no change (0.20), and in devices, mostly of thicker flakes that were calculated as one sheet, it was 0.34 eV off against 0.42, a gain that rests on one laboratory's series, with only 5 of 14 large calculated changes measured at half their size or more. One more measured contact gave no result, as its relaxation didn't settle. A later comparison, with one spectrum each of MoSSe, WSSe, PtTe₂, phosphorene, arsenene and PbI₂ (such as that of Sakano et al.), was worse: their hole barriers were 0.38 eV off (0.73 for phosphorene), and a change of channel 0.41 eV, against 0.73 for predicting none. Beyond those, only the dichalcogenides of Mo and W, PtSe₂, InSe and GaSe were compared. The other properties, the metallic compounds and most of the other contacts weren't.", "properties": {"electron barrier": {"bar": "missed, with an error of 0.23 eV in a change of contact in spectra, against 0.20 for predicting no change, though it met the bar in devices and, over all the spectra, for a change of channel", "least_change_taken_as_resolved": "0.45 eV"}, "hole barrier": {"bar": "missed, with an error of 0.23 eV in a change of contact in spectra, against 0.20 for predicting no change, though it met the bar in devices and, over all the spectra, for a change of channel", "least_change_taken_as_resolved": "0.45 eV"}}, "failed": {"a barrier's change between two contacts, against spectra": "an error in a change of 0.23 eV, against a bar of 0.40 and 0.20 for predicting no change, though it beat that against devices"}}, "limits": "This is an ideal, clean and static contact to an undoped sheet, unlike a metal that is evaporated straight onto one. The free sheet's edges are moved rigidly, which leaves out the contact's screening of the gap and the mixing of their states. Barriers read from transistors can be far lower. Only pure Fe, Co and Ni have spin, and no charge density wave is looked for, though a contact's free top layer can relax into one. The sheet can shift one thin slab's work function by up to about 0.3 eV.", "notes": ["its edges are moved with the potential at its middle, so once carriers enter a band that lies on one side, the barriers can be off by about 0.3 eV"], "definitions": "The electron barrier is the sheet's conduction edge less the Fermi level, and the hole barrier the Fermi level less its valence edge. The spacing is between the two facing planes of atoms. The work of separation parts the two without letting either relax.", "free_sheet": {"structure": "Janus 2H", "lattice_A": [3.237, 3.237], "ionisation_energy_eV": 6.376, "electron_affinity_eV": 4.429}, "values": {"electron_barrier_eV": 0.516, "hole_barrier_eV": 1.431, "work_function_of_slab_underside_eV": 5.184, "vacuum_level_change_on_adding_sheet_eV": -0.959, "rigid_work_of_separation_J_per_m2": 0.753, "spacing_between_outer_planes_A": 2.634}, "cells": [{"contact_thickness": "5 planes", "contact_strains": [0.0234, -0.0331], "area_A2": 99.8, "weight": 0.5, "values": {"electron_barrier_eV": 0.522, "hole_barrier_eV": 1.425, "work_function_of_slab_underside_eV": 5.176, "vacuum_level_change_on_adding_sheet_eV": -0.94, "rigid_work_of_separation_J_per_m2": 0.761, "spacing_between_outer_planes_A": 2.631}, "largest_force_eV_per_A": 0.015, "structure_from_learned_potential": {"cell_A": [[-1.618, 8.409, 0.0], [-11.328, -2.803, 0.0], [0.0, 0.0, 28.278]], "symbols": ["Mo", "S", "Se", "Mo", "S", "Se", "Mo", "S", "Se", "Mo", "S", "Se", "Mo", "S", "Se", "Mo", "S", "Se", "Mo", "S", "Se", "Mo", "S", "Se", "Mo", "S", "Se", "Mo", "S", "Se", "Mo", "S", "Se", "Au", "Au", "Au", "Au", "Au", "Au", "Au", "Au", "Au", "Au", "Au", "Au", "Au", "Au", "Au", "Au", "Au", "Au", "Au", "Au", "Au", "Au", "Au", "Au", "Au", "Au", "Au", "Au", "Au", "Au", "Au", "Au", "Au", "Au", "Au", "Au", "Au", "Au", "Au", "Au", "Au", "Au", "Au", "Au", "Au", "Au", "Au", "Au", "Au", "Au", "Au", "Au", "Au", "Au", "Au", "Au", "Au", "Au", "Au", "Au"], "positions_A": [[-15.039, 4.106, 19.589], [-15.066, 5.956, 18.044], [-15.036, 5.977, 21.268], [-16.665, 6.908, 19.592], [-16.659, 8.77, 18.035], [-16.646, 8.787, 21.262], [-11.797, 4.119, 19.557], [-11.819, 5.977, 18.017], [-11.804, 5.982, 21.245], [-13.431, 6.902, 19.567], [-13.43, 8.762, 18.017], [-13.414, 8.783, 21.233], [-15.04, 9.71, 19.558], [-15.027, 11.577, 18.026], [-15.021, 11.578, 21.246], [-8.557, 4.138, 19.572], [-8.56, 6.009, 18.041], [-8.583, 5.996, 21.264], [-10.192, 6.926, 19.565], [-10.192, 8.804, 18.014], [-10.199, 8.798, 21.239], [-11.805, 9.728, 19.543], [-11.773, 11.618, 18.016], [-11.8, 11.59, 21.236], [-5.325, 4.119, 19.589], [-5.323, 5.986, 18.062], [-5.329, 5.985, 21.278], [-6.952, 6.927, 19.598], [-6.955, 8.794, 18.049], [-6.965, 8.8, 21.273], [-8.572, 9.736, 19.573], [-8.55, 11.63, 18.033], [-8.571, 11.598, 21.262], [-9.654, 3.411, 15.49], [-6.814, 4.142, 15.436], [-3.993, 4.953, 15.391], [-1.168, 5.632, 15.404], [-8.956, 0.64, 15.49], [-6.142, 1.37, 15.375], [-3.341, 2.175, 15.403], [-0.501, 2.863, 15.508], [-8.464, -2.169, 15.354], [-5.633, -1.448, 15.373], [-2.826, -0.632, 15.413], [0.013, 0.05, 15.396], [-11.261, 4.555, 13.332], [-8.429, 5.256, 13.332], [-5.597, 5.956, 13.332], [-2.765, 6.657, 13.332], [-10.721, 1.752, 13.332], [-7.889, 2.453, 13.332], [-5.057, 3.153, 13.332], [-2.225, 3.854, 13.332], [-10.182, -1.051, 13.332], [-7.35, -0.35, 13.332], [-4.518, 0.35, 13.332], [-1.686, 1.051, 13.332], [0.0, 0.0, 11.216], [-8.496, -2.102, 11.216], [-5.664, -1.402, 11.216], [-2.832, -0.701, 11.216], [-1.079, 5.606, 11.216], [-9.575, 3.504, 11.216], [-6.743, 4.204, 11.216], [-3.911, 4.905, 11.216], [-0.539, 2.803, 11.216], [-9.036, 0.701, 11.216], [-6.204, 1.402, 11.216], [-3.372, 2.102, 11.216], [-1.686, 1.051, 9.092], [-10.182, -1.051, 9.092], [-7.35, -0.35, 9.092], [-4.518, 0.35, 9.092], [-2.765, 6.657, 9.092], [-11.261, 4.555, 9.092], [-8.429, 5.256, 9.092], [-5.597, 5.956, 9.092], [-2.225, 3.854, 9.092], [-10.721, 1.752, 9.092], [-7.889, 2.453, 9.092], [-5.057, 3.153, 9.092], [-3.372, 2.102, 7.0], [-0.539, 2.803, 7.0], [-9.036, 0.701, 7.0], [-6.204, 1.402, 7.0], [-2.832, -0.701, 7.0], [0.0, 0.0, 7.0], [-8.496, -2.102, 7.0], [-5.664, -1.402, 7.0], [-3.911, 4.905, 7.0], [-1.079, 5.606, 7.0], [-9.575, 3.504, 7.0], [-6.743, 4.204, 7.0]]}, "structure_after_dft": {"cell_A": [[-1.618, 8.409, 0.0], [-11.328, -2.803, 0.0], [0.0, 0.0, 28.278]], "symbols": ["Mo", "S", "Se", "Mo", "S", "Se", "Mo", "S", "Se", "Mo", "S", "Se", "Mo", "S", "Se", "Mo", "S", "Se", "Mo", "S", "Se", "Mo", "S", "Se", "Mo", "S", "Se", "Mo", "S", "Se", "Mo", "S", "Se", "Au", "Au", "Au", "Au", "Au", "Au", "Au", "Au", "Au", "Au", "Au", "Au", "Au", "Au", "Au", "Au", "Au", "Au", "Au", "Au", "Au", "Au", "Au", "Au", "Au", "Au", "Au", "Au", "Au", "Au", "Au", "Au", "Au", "Au", "Au", "Au", "Au", "Au", "Au", "Au", "Au", "Au", "Au", "Au", "Au", "Au", "Au", "Au", "Au", "Au", "Au", "Au", "Au", "Au", "Au", "Au", "Au", "Au", "Au", "Au"], "positions_A": [[-15.03, 4.107, 19.531], [-15.054, 5.963, 18.001], [-15.038, 5.977, 21.225], [-16.661, 6.913, 19.535], [-16.652, 8.774, 17.995], [-16.648, 8.785, 21.222], [-11.794, 4.119, 19.516], [-11.82, 5.978, 17.986], [-11.801, 5.987, 21.211], [-13.427, 6.909, 19.523], [-13.427, 8.771, 17.981], [-13.415, 8.786, 21.206], [-15.035, 9.714, 19.517], [-15.019, 11.578, 17.989], [-15.022, 11.583, 21.214], [-8.558, 4.135, 19.526], [-8.564, 6.002, 17.999], [-8.573, 6.001, 21.22], [-10.19, 6.929, 19.516], [-10.198, 8.807, 17.979], [-10.193, 8.799, 21.203], [-11.805, 9.73, 19.508], [-11.78, 11.613, 17.983], [-11.796, 11.595, 21.208], [-5.321, 4.119, 19.532], [-5.315, 5.983, 18.007], [-5.325, 5.986, 21.226], [-6.946, 6.927, 19.534], [-6.954, 8.8, 18.001], [-6.961, 8.796, 21.223], [-8.571, 9.738, 19.519], [-8.555, 11.628, 17.991], [-8.565, 11.599, 21.22], [-9.653, 3.437, 15.397], [-6.791, 4.154, 15.376], [-3.971, 4.949, 15.336], [-1.166, 5.628, 15.365], [-8.97, 0.66, 15.394], [-6.142, 1.373, 15.337], [-3.351, 2.169, 15.361], [-0.515, 2.853, 15.405], [-8.467, -2.153, 15.321], [-5.646, -1.439, 15.33], [-2.824, -0.641, 15.359], [0.023, 0.038, 15.347], [-11.261, 4.555, 13.304], [-8.429, 5.256, 13.304], [-5.597, 5.956, 13.304], [-2.765, 6.657, 13.304], [-10.721, 1.752, 13.304], [-7.889, 2.453, 13.304], [-5.057, 3.153, 13.304], [-2.225, 3.854, 13.304], [-10.182, -1.051, 13.304], [-7.35, -0.35, 13.304], [-4.518, 0.35, 13.304], [-1.686, 1.051, 13.304], [0.0, 0.0, 11.235], [-8.496, -2.102, 11.235], [-5.664, -1.402, 11.235], [-2.832, -0.701, 11.235], [-1.079, 5.606, 11.235], [-9.575, 3.504, 11.235], [-6.743, 4.204, 11.235], [-3.911, 4.905, 11.235], [-0.539, 2.803, 11.235], [-9.036, 0.701, 11.235], [-6.204, 1.402, 11.235], [-3.372, 2.102, 11.235], [-1.686, 1.051, 9.166], [-10.182, -1.051, 9.166], [-7.35, -0.35, 9.166], [-4.518, 0.35, 9.166], [-2.765, 6.657, 9.166], [-11.261, 4.555, 9.166], [-8.429, 5.256, 9.166], [-5.597, 5.956, 9.166], [-2.225, 3.854, 9.166], [-10.721, 1.752, 9.166], [-7.889, 2.453, 9.166], [-5.057, 3.153, 9.166], [-3.372, 2.102, 7.12], [-0.539, 2.803, 7.12], [-9.036, 0.701, 7.12], [-6.204, 1.402, 7.12], [-2.832, -0.701, 7.12], [0.0, 0.0, 7.12], [-8.496, -2.102, 7.12], [-5.664, -1.402, 7.12], [-3.911, 4.905, 7.12], [-1.079, 5.606, 7.12], [-9.575, 3.504, 7.12], [-6.743, 4.204, 7.12]]}}, {"contact_thickness": "6 planes", "contact_strains": [0.0234, -0.0331], "area_A2": 99.8, "weight": 0.5, "values": {"electron_barrier_eV": 0.51, "hole_barrier_eV": 1.437, "work_function_of_slab_underside_eV": 5.193, "vacuum_level_change_on_adding_sheet_eV": -0.977, "rigid_work_of_separation_J_per_m2": 0.745, "spacing_between_outer_planes_A": 2.636}, "largest_force_eV_per_A": 0.012, "structure_from_learned_potential": {"cell_A": [[-1.618, 8.409, 0.0], [-11.328, -2.803, 0.0], [0.0, 0.0, 30.398]], "symbols": ["Mo", "S", "Se", "Mo", "S", "Se", "Mo", "S", "Se", "Mo", "S", "Se", "Mo", "S", "Se", "Mo", "S", "Se", "Mo", "S", "Se", "Mo", "S", "Se", "Mo", "S", "Se", "Mo", "S", "Se", "Mo", "S", "Se", "Au", "Au", "Au", "Au", "Au", "Au", "Au", "Au", "Au", "Au", "Au", "Au", "Au", "Au", "Au", "Au", "Au", "Au", "Au", "Au", "Au", "Au", "Au", "Au", "Au", "Au", "Au", "Au", "Au", "Au", "Au", "Au", "Au", "Au", "Au", "Au", "Au", "Au", "Au", "Au", "Au", "Au", "Au", "Au", "Au", "Au", "Au", "Au", "Au", "Au", "Au", "Au", "Au", "Au", "Au", "Au", "Au", "Au", "Au", "Au", "Au", "Au", "Au", "Au", "Au", "Au", "Au", "Au", "Au", "Au", "Au", "Au"], "positions_A": [[-18.229, 4.145, 21.719], [-18.233, 6.011, 20.172], [-18.243, 6.017, 23.394], [-19.85, 6.954, 21.694], [-19.829, 8.847, 20.153], [-19.849, 8.816, 23.382], [-14.987, 4.127, 21.709], [-15.014, 5.977, 20.168], [-14.985, 5.996, 23.391], [-16.614, 6.928, 21.714], [-16.61, 8.79, 20.158], [-16.597, 8.807, 23.384], [-18.221, 9.746, 21.709], [-18.218, 11.614, 20.183], [-18.224, 11.611, 23.398], [-11.745, 4.14, 21.677], [-11.766, 5.998, 20.139], [-11.752, 6.001, 23.366], [-13.38, 6.922, 21.69], [-13.382, 8.78, 20.139], [-13.363, 8.803, 23.356], [-14.99, 9.73, 21.681], [-14.976, 11.597, 20.147], [-14.97, 11.599, 23.367], [-8.507, 4.159, 21.692], [-8.507, 6.031, 20.162], [-8.531, 6.016, 23.385], [-10.141, 6.946, 21.687], [-10.143, 8.823, 20.135], [-10.149, 8.819, 23.36], [-11.756, 9.747, 21.664], [-11.723, 11.637, 20.137], [-11.75, 11.611, 23.356], [-9.646, 3.418, 17.612], [-6.803, 4.141, 17.556], [-3.986, 4.955, 17.509], [-1.162, 5.639, 17.526], [-8.95, 0.646, 17.604], [-6.135, 1.367, 17.494], [-3.335, 2.176, 17.521], [-0.494, 2.87, 17.626], [-8.474, -2.166, 17.472], [-5.642, -1.453, 17.494], [-2.836, -0.634, 17.529], [0.002, 0.053, 17.51], [-11.261, 4.555, 15.451], [-8.429, 5.256, 15.451], [-5.597, 5.956, 15.451], [-2.765, 6.657, 15.451], [-10.721, 1.752, 15.451], [-7.889, 2.453, 15.451], [-5.057, 3.153, 15.451], [-2.225, 3.854, 15.451], [-10.182, -1.051, 15.451], [-7.35, -0.35, 15.451], [-4.518, 0.35, 15.451], [-1.686, 1.051, 15.451], [0.0, 0.0, 13.334], [-8.496, -2.102, 13.334], [-5.664, -1.402, 13.334], [-2.832, -0.701, 13.334], [-1.079, 5.606, 13.334], [-9.575, 3.504, 13.334], [-6.743, 4.204, 13.334], [-3.911, 4.905, 13.334], [-0.539, 2.803, 13.334], [-9.036, 0.701, 13.334], [-6.204, 1.402, 13.334], [-3.372, 2.102, 13.334], [-1.686, 1.051, 11.215], [-10.182, -1.051, 11.215], [-7.35, -0.35, 11.215], [-4.518, 0.35, 11.215], [-2.765, 6.657, 11.215], [-11.261, 4.555, 11.215], [-8.429, 5.256, 11.215], [-5.597, 5.956, 11.215], [-2.225, 3.854, 11.215], [-10.721, 1.752, 11.215], [-7.889, 2.453, 11.215], [-5.057, 3.153, 11.215], [-3.372, 2.102, 9.092], [-0.539, 2.803, 9.092], [-9.036, 0.701, 9.092], [-6.204, 1.402, 9.092], [-2.832, -0.701, 9.092], [0.0, 0.0, 9.092], [-8.496, -2.102, 9.092], [-5.664, -1.402, 9.092], [-3.911, 4.905, 9.092], [-1.079, 5.606, 9.092], [-9.575, 3.504, 9.092], [-6.743, 4.204, 9.092], [-5.057, 3.153, 7.0], [-2.225, 3.854, 7.0], [-10.721, 1.752, 7.0], [-7.889, 2.453, 7.0], [-4.518, 0.35, 7.0], [-1.686, 1.051, 7.0], [-10.182, -1.051, 7.0], [-7.35, -0.35, 7.0], [-5.597, 5.956, 7.0], [-2.765, 6.657, 7.0], [-11.261, 4.555, 7.0], [-8.429, 5.256, 7.0]]}, "structure_after_dft": {"cell_A": [[-1.618, 8.409, 0.0], [-11.328, -2.803, 0.0], [0.0, 0.0, 30.398]], "symbols": ["Mo", "S", "Se", "Mo", "S", "Se", "Mo", "S", "Se", "Mo", "S", "Se", "Mo", "S", "Se", "Mo", "S", "Se", "Mo", "S", "Se", "Mo", "S", "Se", "Mo", "S", "Se", "Mo", "S", "Se", "Mo", "S", "Se", "Au", "Au", "Au", "Au", "Au", "Au", "Au", "Au", "Au", "Au", "Au", "Au", "Au", "Au", "Au", "Au", "Au", "Au", "Au", "Au", "Au", "Au", "Au", "Au", "Au", "Au", "Au", "Au", "Au", "Au", "Au", "Au", "Au", "Au", "Au", "Au", "Au", "Au", "Au", "Au", "Au", "Au", "Au", "Au", "Au", "Au", "Au", "Au", "Au", "Au", "Au", "Au", "Au", "Au", "Au", "Au", "Au", "Au", "Au", "Au", "Au", "Au", "Au", "Au", "Au", "Au", "Au", "Au", "Au", "Au", "Au", "Au"], "positions_A": [[-18.222, 4.145, 21.641], [-18.23, 6.017, 20.109], [-18.238, 6.015, 23.33], [-19.849, 6.956, 21.626], [-19.833, 8.846, 20.098], [-19.844, 8.818, 23.326], [-14.978, 4.128, 21.637], [-15.002, 5.984, 20.108], [-14.985, 5.998, 23.331], [-16.61, 6.933, 21.643], [-16.604, 8.793, 20.103], [-16.598, 8.807, 23.329], [-18.218, 9.746, 21.639], [-18.211, 11.61, 20.114], [-18.219, 11.614, 23.333], [-11.743, 4.139, 21.62], [-11.765, 6.0, 20.09], [-11.749, 6.007, 23.316], [-13.375, 6.93, 21.629], [-13.379, 8.79, 20.086], [-13.364, 8.806, 23.311], [-14.984, 9.734, 21.623], [-14.968, 11.597, 20.094], [-14.97, 11.604, 23.319], [-8.507, 4.156, 21.631], [-8.51, 6.024, 20.105], [-8.522, 6.021, 23.326], [-10.138, 6.949, 21.622], [-10.147, 8.826, 20.085], [-10.143, 8.82, 23.309], [-11.755, 9.75, 21.612], [-11.73, 11.633, 20.087], [-11.746, 11.615, 23.312], [-9.643, 3.436, 17.5], [-6.781, 4.148, 17.478], [-3.966, 4.952, 17.436], [-1.161, 5.637, 17.47], [-8.964, 0.657, 17.495], [-6.138, 1.367, 17.437], [-3.348, 2.172, 17.461], [-0.511, 2.859, 17.506], [-8.477, -2.156, 17.424], [-5.653, -1.446, 17.433], [-2.832, -0.641, 17.458], [0.012, 0.041, 17.446], [-11.261, 4.555, 15.403], [-8.429, 5.256, 15.403], [-5.597, 5.956, 15.403], [-2.765, 6.657, 15.403], [-10.721, 1.752, 15.403], [-7.889, 2.453, 15.403], [-5.057, 3.153, 15.403], [-2.225, 3.854, 15.403], [-10.182, -1.051, 15.403], [-7.35, -0.35, 15.403], [-4.518, 0.35, 15.403], [-1.686, 1.051, 15.403], [0.0, 0.0, 13.334], [-8.496, -2.102, 13.334], [-5.664, -1.402, 13.334], [-2.832, -0.701, 13.334], [-1.079, 5.606, 13.334], [-9.575, 3.504, 13.334], [-6.743, 4.204, 13.334], [-3.911, 4.905, 13.334], [-0.539, 2.803, 13.334], [-9.036, 0.701, 13.334], [-6.204, 1.402, 13.334], [-3.372, 2.102, 13.334], [-1.686, 1.051, 11.261], [-10.182, -1.051, 11.261], [-7.35, -0.35, 11.261], [-4.518, 0.35, 11.261], [-2.765, 6.657, 11.261], [-11.261, 4.555, 11.261], [-8.429, 5.256, 11.261], [-5.597, 5.956, 11.261], [-2.225, 3.854, 11.261], [-10.721, 1.752, 11.261], [-7.889, 2.453, 11.261], [-5.057, 3.153, 11.261], [-3.372, 2.102, 9.193], [-0.539, 2.803, 9.193], [-9.036, 0.701, 9.193], [-6.204, 1.402, 9.193], [-2.832, -0.701, 9.193], [0.0, 0.0, 9.193], [-8.496, -2.102, 9.193], [-5.664, -1.402, 9.193], [-3.911, 4.905, 9.193], [-1.079, 5.606, 9.193], [-9.575, 3.504, 9.193], [-6.743, 4.204, 9.193], [-5.057, 3.153, 7.143], [-2.225, 3.854, 7.143], [-10.721, 1.752, 7.143], [-7.889, 2.453, 7.143], [-4.518, 0.35, 7.143], [-1.686, 1.051, 7.143], [-10.182, -1.051, 7.143], [-7.35, -0.35, 7.143], [-5.597, 5.956, 7.143], [-2.765, 6.657, 7.143], [-11.261, 4.555, 7.143], [-8.429, 5.256, 7.143]]}}], "notes_on_the_results": {"notes": ["the sheet is polar, so its ionisation energy and affinity are those of the side that faces the contact; on the free sheet's far side the vacuum level differs from that side's by −0.74 eV, in r²SCAN"]}, "run_times": ["starting structure from the learned potential PET-MAD, 2 runs (93 to 105 atoms): 62 to 77 s each on 16 vCPUs (AMD EPYC).", "r²SCAN+rVV10 relaxation in our DFT code (93 atoms): 1,562 s on 16 vCPUs (Intel Xeon).", "r²SCAN+rVV10 single point in our DFT code, 2 runs (93 to 105 atoms): 249 to 278 s each on 60 vCPUs (Intel Xeon).", "r²SCAN+rVV10 single points on the whole and its two parts in our DFT code (93 atoms): 266 s on 16 vCPUs (AMD EPYC).", "r²SCAN+rVV10 relaxation in our DFT code (105 atoms): 709 s on 60 vCPUs (Intel Xeon).", "r²SCAN+rVV10 single points on the whole and its two parts in our DFT code (105 atoms): 251 s on 60 vCPUs (Intel Xeon)."]}